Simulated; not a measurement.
{"formula": "Bi3MnSe6", "space_group": "R3", "property": "relaxed structure and formation energy", "method": {"name": "r²SCAN+rVV10", "program": "dft"}, "notes": ["A learned potential took the relaxation's first steps, and DFT finished it. No distortion of lower symmetry was looked for, except any that an order of spins or orbitals brings, so the crystal may be unstable against one.", "The values with spin–orbit coupling rest on a further run, with no atom moved and the spins started along c. All the others leave it out. In our tests on four compounds of Pb, formation energies lay 0.12 eV per atom below measured enthalpies on average without the coupling, and 0.03 below with it.", "The hull is built from a list of measured and predicted phases of these elements, in the same method. Most of those were relaxed by a learned potential and then loosely by DFT, which in a few left the potential's cell as it was.", "In our tests the cohesive energies of 22 transition metals missed by 0.4 eV per atom on average, and a compound carries its elements' errors in proportion.", "Without spin–orbit coupling, which lowers free atoms of Tl, Pb, Bi and Po, the cohesive energy is too high.", "The states at the Fermi level are averaged over about 0.1 eV.", "A label such as Bi1 counts that element's sites, in the structure's order.", "Our list of phases has no other structure of this formula, so none was compared.", "Without a U, r²SCAN+rVV10 can turn an insulating sulfide or selenide with moments into a metal, as r²SCAN did GaV₄S₈ in our tests, though most such metals had no gap in HSE06 either.", "r²SCAN+rVV10 can give a metal moments that are too large, or that the real one lacks, and can choose the wrong order."], "caution": "Some of these results are doubtful; see the notes after them.", "values": {"formation_energy_eV_per_atom": -0.425, "energy_above_hull_meV_per_atom": 100, "cohesive_energy_eV_per_atom": 3.16, "band_gap_eV": 0.0, "states_at_fermi_level_per_eV_per_atom": 0.32, "unenhanced_sommerfeld_coefficient_mJ_per_K2_per_mol_of_atoms": 0.75, "density_g_per_cm3": 6.87, "volume_Å3_per_atom": 27.92, "magnetic_order": "ferromagnetic", "kind_of_order_is_decided_in_this_method": true, "net_moment_μB_per_formula_unit": 4.0, "formation_energy_with_spin_orbit_eV_per_atom": -0.345, "band_gap_with_spin_orbit_eV": 0.0, "states_at_fermi_level_with_spin_orbit_per_eV_per_atom": 0.32, "dimensions_of_bonding": 3, "is_polar": true, "nearest_neighbours_Å": {"Mn–Se": 2.59, "Bi–Se": 2.82}, "neighbours": {"Bi1": "6 Se (3 at 2.90 and 3 at 2.94 Å) [BiSe₆ octahedron, angles 77 to 104°]", "Bi2": "6 Se (3 at 2.82 and 3 at 3.01 Å) [BiSe₆ octahedron, angles 82 to 100°]", "Bi3": "6 Se (3 at 2.93 and 3 at 2.95 Å) [BiSe₆ octahedron, angles 73 to 106°]", "Mn": "6 Se (3 at 2.59 and 3 at 2.62 Å) [MnSe₆ octahedron, angles 84 to 95°]", "Se1": "1 Mn at 2.59 Å and 3 Bi (1 at 2.90, 1 at 2.93 and 1 at 3.01 Å)", "Se2": "1 Mn at 2.62 Å and 3 Bi (1 at 2.82, 1 at 2.94 and 1 at 2.95 Å)"}, "shortest_distances_of_other_pairs_Å": {"Bi–Bi": 3.78, "Bi–Mn": 3.82}, "lowest_mixture_of_other_formulas": [{"formula": "Bi2Se3", "space_group": "R-3m", "share_of_atoms": 0.75, "formation_energy_eV_per_atom": -0.439, "structure_is_from": "the Materials Project"}, {"formula": "MnSe2", "space_group": "P-3m1", "share_of_atoms": 0.15, "formation_energy_eV_per_atom": -0.685, "structure_is_by_analogy": true}, {"formula": "MnSe", "space_group": "P6_3/mmc", "share_of_atoms": 0.1, "formation_energy_eV_per_atom": -0.93, "structure_is_from": "the Materials Project"}], "energy_above_that_mixture_meV_per_atom": 100}, "structure": {"cell": {"a": 7.137, "c": 18.988}, "sites": [["Bi", "3a", 0, 0, 0], ["Bi", "3a", 0, 0, 0.1991], ["Bi", "3a", 0, 0, 0.4889], ["Mn", "3a", 0, 0, 0.6903], ["Se", "9b", 0.006, 0.3813, 0.4286], ["Se", "9b", 0.0608, 0.6859, 0.2692]], "relaxed_in": "r²SCAN+rVV10", "before_relaxation": {"source": "a calculated one from the Alexandria database", "space_group": "R3", "cell": {"a": 7.213, "c": 19.143}, "sites": [["Bi", "3a", 0, 0, 0], ["Bi", "3a", 0, 0, 0.1987], ["Bi", "3a", 0, 0, 0.4886], ["Mn", "3a", 0, 0, 0.6892], ["Se", "9b", 0.0085, 0.3857, 0.4272], ["Se", "9b", 0.0647, 0.6848, 0.2689]]}}, "notes_on_the_results": {"notes": ["Through its 6 Se, Bi1 shares a face with 1 Bi, edges with 3 Mn, and corners with 9 Bi (Bi–Se–Bi 114 to 129°). Through its 6 Se, Bi2 shares a face with 1 Bi, edges with 3 Bi, and corners with 3 Bi (Bi–Se–Bi 114°) and 6 Mn. Through its 6 Se, Bi3 shares a face with 1 Mn, edges with 3 Bi, and corners with 6 Bi (Bi–Se–Bi 121 to 129°) and 3 Mn. Through its 6 Se, Mn shares a face with 1 Bi, edges with 3 Bi, and corners with 9 Bi.", "The formation energy is relative to rhombohedral Bi, antiferromagnetic δ-Mn (lower in r²SCAN+rVV10 than its usual form) and trigonal Se.", "The MnSe₂ in the mixture lies 50 meV per atom below a measured form, which is in space group Pa-3 (COD 1010097).", "The Mn ions lie on a symmetry axis and, by a rough count from the net moment, may have their d level partly filled. Uniform strains that split it led to no clearly lower state, but no run started from a Jahn–Teller distortion that alternates from ion to ion. So r²SCAN+rVV10 could have missed a gap that needs such a distortion, or an order of the orbitals or charges."], "on_the_method": {"known_error": "On compounds with a large volume per atom in our tests, it missed measured formation enthalpies by 0.06 eV per atom and volumes by 1.7% on average. Its competing phases and elements may have used any of our builds. Put on one zero, their energies agreed within 0.13 meV per atom in nine of ten, but about one magnetic run in fifty ended in another state."}}, "run_times": {"relaxation_and_ground_state": ["The learned potential PET-OMat, first guess at the structure, which DFT may not use (10 atoms): 9 s on 4 vCPUs (AMD EPYC).", "r²SCAN+rVV10 single point, 2 runs (10 atoms, spin-polarised): 16 s (4×4×4 k-mesh, light settings) and 18 s (50 k-points) on 4 vCPUs (AMD EPYC).", "r²SCAN+rVV10 single point, 11 runs (spin-polarised): from 11 s (10 atoms, 4×4×4 k-mesh, light settings) to 95 s (20 atoms, 200 k-points) on 16 vCPUs (AMD EPYC), summing to 5.4 min.", "r²SCAN+rVV10 relaxation, 2 runs (spin-polarised, 6 steps): 31 s (10 atoms, 162 k-points) and 3.6 min (20 atoms, 72 k-points) on 16 vCPUs (AMD EPYC).", "r²SCAN+rVV10 single point with band energies, 3 runs (10 atoms, 400 k-points, spin-polarised): from 44 s (bands at 63 k-points) to 71 s (bands at 15 k-points) on 16 vCPUs, summing to 2.9 min.", "r²SCAN+rVV10 single point with density of states (10 atoms, 4×4×4 k-mesh, 8×8×8 k-mesh for the density of states, spin-polarised): 21 s on 16 vCPUs (AMD EPYC).", "r²SCAN+rVV10+SOC single point with density of states (10 atoms, 4×4×4 k-mesh, 8×8×8 k-mesh for the density of states): 64 s on 16 vCPUs (AMD EPYC).", "Together these used 3.7 vCPU-hours."]}}